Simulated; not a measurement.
{"formula": "Sr2ScAlS5", "space_group": "Cmc2_1", "property": "orbital make-up of the electronic states", "method": {"name": "r²SCAN, with Löwdin's projections of the states", "program": "our DFT code", "known_error": "In our tests on 61 crystals, our DFT code and VASP agreed within 0.05 eV on a centre and 1 point on a share nine times in ten, but another choice of orbitals often changes a share by 10 to 60% of itself, and typically moves a centre by 0.1 eV, or by 0.3 for an early metal's d and 0.7 for a metal's p."}, "notes": ["Our DFT code projects the states on free atoms' orbitals, made orthogonal by Löwdin's method, and our own script averages over energy, so counts and shares are approximate.", "A shell's centre is the mean energy of the middle 80% of its filled states, over all its element's atoms, and its marks are the means around their 10% and 90% points. Its count includes its share of the bonds, so a formally empty shell has one too.", "Energies are from the valence-band top, and states are counted down to −17 eV. A shell may have gaps between its marks, so its centre is a mean and needn't be a level. Weight in a distant band can pull a mark far out, and the centre too.", "The shares of the highest filled and the lowest empty state are means over any states that are degenerate with them. Those within 0.3 eV can differ, since a flatter band nearby can outweigh that state.", "The rest of the states lies in shells that aren't named, such as most elements' outer s, or in no orbital, as between the atoms. Most metals' empty p shells aren't projected on, so their neighbours' counts and shares take in part of that weight.", "The empty d shell of Sr is projected on for the shares, and not for the counts.", "The d shells of Sr and Sc are wide enough to take in part of the neighbours' states, so their weight in the filled states can be too high.", "The remaining notes are on the crystal's structure and ground state.", "The gap in r²SCAN is typically 20 to 30% too narrow, by our tests."], "structure": {"cell": {"a": 3.864, "b": 17.317, "c": 12.316}, "sites": [["Sr", "4a", 0, 0.1164, 0], ["Sr", "4a", 0, 0.1298, 0.3616], ["Sc", "4a", 0, 0.2101, 0.6544], ["Al", "4a", 0, 0.4393, 0.2479], ["S", "4a", 0, 0.0495, 0.647], ["S", "4a", 0, 0.2919, 0.0176], ["S", "4a", 0, 0.3132, 0.3019], ["S", "4a", 0, 0.3516, 0.6769], ["S", "4a", 0, 0.5007, 0.4039]], "relaxed_in": "r²SCAN", "starting_structure": "a calculated one from the Alexandria database"}, "values": {"filled_shells": {"Sc 3d": {"electrons_per_atom": 1.6, "centre_eV": null, "lower_mark_eV": null, "upper_mark_eV": -0.9}, "Al 3p": {"electrons_per_atom": 1.7, "centre_eV": null, "lower_mark_eV": null, "upper_mark_eV": -2.1}, "S 3p": {"electrons_per_atom": 5.1, "centre_eV": -1.74, "lower_mark_eV": -3.6, "upper_mark_eV": -0.5}}, "shares_within_0.3_eV_of_the_valence_band_top_percent": {"S 3p": 91, "Sr 4d": 4, "Sc 3d": 2, "the rest": 2}, "shares_within_0.3_eV_of_the_conduction_band_bottom_percent": {"Sc 3d": 66, "Sr 4d": 19, "S 3p": 6, "Al 3p": 1, "the rest": 8}, "shares_of_the_highest_filled_state_percent": {"S 3p": 94, "Sc 3d": 2, "Sr 4d": 1, "the rest": 2}, "shares_of_the_lowest_empty_state_percent": {"Sc 3d": 60, "Sr 4d": 28, "S 3p": 4, "the rest": 8}}, "ground_state": {"method": "r²SCAN", "program": "our DFT code", "energy_above_hull_meV_per_atom": 12, "magnetic_order": "none"}, "notes_on_the_results": {"notes": ["Part of Sc 3d lies far down, among the s bands, which pull its lower mark down to −8.7 eV, and can pull its centre too, which comes out at −2.25 eV, so neither is given as a value.", "Part of Al 3p lies far down, among the s bands, which pull its lower mark down to −12.3 eV, and can pull its centre too, which comes out at −6.40 eV, so neither is given as a value."]}, "run_times": {"this_property": ["Our DFT code, r²SCAN single point with density of states, 2 runs (18 atoms, 147 k-points, 1,125-point k-mesh for the density of states): 1.7 to 3.0 min each on 16 vCPUs (AMD EPYC).", "Of these, the runs added for the analysis of the shells (methods run: r²SCAN) used 27 vCPU-minutes.", "Of these, the runs added for the analysis of the band edges (methods run: r²SCAN) used 48 vCPU-minutes.", "A calculation may also rest on runs that weren't added for it."]}}